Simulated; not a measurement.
{"material": "amorphous La₀.₆Al₀.₄O₁.₅ on 4H-SiC", "family": "amorphous insulators on GaN and silicon carbide", "design": {"channel": "4H-SiC", "host": "La", "guest": "Al", "share": 0.4, "nitrogen": 0}, "what": "one periodic stack of amorphous La₀.₆Al₀.₄O₁.₅ and 4H-SiC(0001), with two interfaces", "formula": "Al15La23C120H24O69Si120", "method": "Quenched from the melt with the learned potential PET-MAD, and partly relaxed in r²SCAN with the channel's inner planes held. The barriers use this stack's line-up, HSE06 edges for the channel, and dielectric-dependent PBE0 edges for the vibrating glass. The channel is two mirrored halves, whose backs are capped with hydrogen and face each other across a gap.", "check_against_measurements": {"summary": "Barriers for holes were compared with 18 photoemission values from three groups, mostly of simple oxides on GaN. A change of insulator within one group's values was 0.63 eV off, against 1.03 eV for predicting no change, but among the metal oxides alone it was hardly better than predicting no change. Barriers for electrons failed the same check (1.6 eV off, no better than no change), and oxynitrides, the interface's own dipole and the other properties are unchecked.", "properties": {"barrier for holes": {"bar": "missed, with an error in a change of 0.63 eV, where 0.5 was allowed and predicting no change gives 1.03", "least_change_taken_as_resolved": "0.65 eV"}}, "failed": {"barrier for electrons": "an error in a change of 1.63 eV, against a bar of 0.50 and 1.60 for predicting no change"}}, "known_limit": "Against 12 measured cases on GaN and SiC, ten of this method's conduction edges were within about 0.8 eV, as often high as low. MgO's was about 3 eV too low, and that of an oxide of Al and Ti 1.5 eV too high. So a change in the barrier for electrons between insulators was no better than predicting none.", "caveats": ["By our own rule, a cell is partly crystallised if its cations' strongest Bragg peak is over half a perfect crystal's. Glassy ones have 0.15 to 0.4 of it, and some lie between.", "The hybrid's gaps of these glasses can miss those of real films by about 2 eV either way. Silica's is 9.9 eV against a measured 8.9 (Afanas'ev and Stesmans, 2000), and MgO's barriers on GaN are 2.3 eV for holes and 0.1 for electrons, against a measured 1.2 and 2.8 (Supardan and colleagues, 2019)."], "quench_ps": 13.8, "partly_crystallised": false, "strongest_bragg_peak_of_the_cations": 0.312, "barriers_ev": {"electrons": 0.306, "holes": 2.525}, "r2scan_gap_at_one_k_point_ev": 2.632, "largest_force_left_ev_angstrom": 0.445, "structure_from_learned_potential": {"lattice_angstrom": [[9.228, 5.328, 0.0], [-9.228, 5.328, 0.0], [0.0, 0.0, 45.833]], "sites_fractional": [["Si", 0.0045, 0.5013, 0.5994], ["Si", 0.1642, 0.8336, 0.5994], ["Si", 0.9998, 0.0039, 0.5966], ["Si", 0.1688, 0.337, 0.5989], ["Si", 0.3346, 0.6695, 0.5984], ["Si", 0.3282, 0.1646, 0.5979], ["Si", 0.5023, 0.5066, 0.5962], ["Si", 0.6685, 0.839, 0.595], ["Si", 0.5009, 0.003, 0.5993], ["Si", 0.6651, 0.3377, 0.6001], ["Si", 0.8323, 0.6711, 0.5996], ["Si", 0.834, 0.174, 0.5959], ["C", 0.1675, 0.6691, 0.585], ["C", 0.3328, 0.9997, 0.5852], ["C", 0.1659, 0.1699, 0.5842], ["C", 0.3333, 0.5031, 0.5841], ["C", 0.4993, 0.8363, 0.5845], ["C", 0.4984, 0.3346, 0.5851], ["C", 0.6693, 0.6716, 0.5833], ["C", 0.8348, 0.006, 0.5828], ["C", 0.6649, 0.1711, 0.5849], ["C", 0.8348, 0.5027, 0.5864], ["C", 0.9995, 0.836, 0.5849], ["C", 0.003, 0.337, 0.5842], ["Si", 0.1666, 0.667, 0.5434], ["Si", 0.3332, 0.9996, 0.5435], ["Si", 0.1666, 0.1675, 0.5429], ["Si", 0.3328, 0.5004, 0.5429], ["Si", 0.4991, 0.8337, 0.5429], ["Si", 0.4999, 0.3331, 0.5433], ["Si", 0.6675, 0.6674, 0.5425], ["Si", 0.8339, 0.0011, 0.5421], ["Si", 0.6658, 0.1676, 0.5432], ["Si", 0.8336, 0.5003, 0.544], ["Si", 0.9999, 0.8334, 0.5433], ["Si", 0.0009, 0.3343, 0.543], ["C", 0.1667, 0.5, 0.5294], ["C", 0.3333, 0.8333, 0.5294], ["C", 0.1667, 1.0, 0.5294], ["C", 0.3333, 0.3333, 0.5294], ["C", 0.5, 0.6667, 0.5294], ["C", 0.5, 0.1667, 0.5294], ["C", 0.6667, 0.5, 0.5294], ["C", 0.8333, 0.8333, 0.5294], ["C", 0.6667, 1.0, 0.5294], ["C", 0.8333, 0.3333, 0.5294], ["C", 0.0, 0.6667, 0.5294], ["C", 0.0, 0.1667, 0.5294], ["Si", 0.1667, 0.5, 0.488], ["Si", 0.3333, 0.8333, 0.488], ["Si", 0.1667, 1.0, 0.488], ["Si", 0.3333, 0.3333, 0.488], ["Si", 0.5, 0.6667, 0.488], ["Si", 0.5, 0.1667, 0.488], ["Si", 0.6667, 0.5, 0.488], ["Si", 0.8333, 0.8333, 0.488], ["Si", 0.6667, 1.0, 0.488], ["Si", 0.8333, 0.3333, 0.488], ["Si", 0.0, 0.6667, 0.488], ["Si", 0.0, 0.1667, 0.488], ["C", 0.1667, 0.6667, 0.4743], ["C", 0.3333, 0.0, 0.4743], ["C", 0.1667, 0.1667, 0.4743], ["C", 0.3333, 0.5, 0.4743], ["C", 0.5, 0.8333, 0.4743], ["C", 0.5, 0.3333, 0.4743], ["C", 0.6667, 0.6667, 0.4743], ["C", 0.8333, 0.0, 0.4743], ["C", 0.6667, 0.1667, 0.4743], ["C", 0.8333, 0.5, 0.4743], ["C", 0.0, 0.8333, 0.4743], ["C", 0.0, 0.3333, 0.4743], ["Si", 0.1667, 0.6667, 0.4331], ["Si", 0.3333, 0.0, 0.4331], ["Si", 0.1667, 0.1667, 0.4331], ["Si", 0.3333, 0.5, 0.4331], ["Si", 0.5, 0.8333, 0.4331], ["Si", 0.5, 0.3333, 0.4331], ["Si", 0.6667, 0.6667, 0.4331], ["Si", 0.8333, 0.0, 0.4331], ["Si", 0.6667, 0.1667, 0.4331], ["Si", 0.8333, 0.5, 0.4331], ["Si", 0.0, 0.8333, 0.4331], ["Si", 0.0, 0.3333, 0.4331], ["C", 1.0, 0.5, 0.4195], ["C", 0.1667, 0.8333, 0.4195], ["C", 0.0, 0.0, 0.4195], ["C", 0.1667, 0.3333, 0.4195], ["C", 0.3333, 0.6667, 0.4195], ["C", 0.3333, 0.1667, 0.4195], ["C", 0.5, 0.5, 0.4195], ["C", 0.6667, 0.8333, 0.4195], ["C", 0.5, 1.0, 0.4195], ["C", 0.6667, 0.3333, 0.4195], ["C", 0.8333, 0.6667, 0.4195], ["C", 0.8333, 0.1667, 0.4195], ["Si", 1.0, 0.5, 0.3782], ["Si", 0.1667, 0.8333, 0.3782], ["Si", 0.0, 0.0, 0.3782], ["Si", 0.1667, 0.3333, 0.3782], ["Si", 0.3333, 0.6667, 0.3782], ["Si", 0.3333, 0.1667, 0.3782], ["Si", 0.5, 0.5, 0.3782], ["Si", 0.6667, 0.8333, 0.3782], ["Si", 0.5, 1.0, 0.3782], ["Si", 0.6667, 0.3333, 0.3782], ["Si", 0.8333, 0.6667, 0.3782], ["Si", 0.8333, 0.1667, 0.3782], ["C", 0.1667, 0.6667, 0.3644], ["C", 0.3333, 0.0, 0.3644], ["C", 0.1667, 0.1667, 0.3644], ["C", 0.3333, 0.5, 0.3644], ["C", 0.5, 0.8333, 0.3644], ["C", 0.5, 0.3333, 0.3644], ["C", 0.6667, 0.6667, 0.3644], ["C", 0.8333, 0.0, 0.3644], ["C", 0.6667, 0.1667, 0.3644], ["C", 0.8333, 0.5, 0.3644], ["C", 0.0, 0.8333, 0.3644], ["C", 0.0, 0.3333, 0.3644], ["H", 0.1667, 0.6667, 0.3411], ["H", 0.3333, 0.0, 0.3411], ["H", 0.1667, 0.1667, 0.3411], ["H", 0.3333, 0.5, 0.3411], ["H", 0.5, 0.8333, 0.3411], ["H", 0.5, 0.3333, 0.3411], ["H", 0.6667, 0.6667, 0.3411], ["H", 0.8333, 0.0, 0.3411], ["H", 0.6667, 0.1667, 0.3411], ["H", 0.8333, 0.5, 0.3411], ["H", 0.0, 0.8333, 0.3411], ["H", 0.0, 0.3333, 0.3411], ["Si", 0.0035, 0.5041, 0.9992], ["Si", 0.1722, 0.8378, 0.0003], ["Si", 0.0105, 0.0027, 0.9986], ["Si", 0.1672, 0.3345, 0.0002], ["Si", 0.3367, 0.6685, 0.0008], ["Si", 0.3371, 0.1711, 0.0018], ["Si", 0.5014, 0.5006, 0.0021], ["Si", 0.671, 0.8341, 0.9974], ["Si", 0.5076, 0.0081, 0.001], ["Si", 0.669, 0.3342, 0.0025], ["Si", 0.8373, 0.6675, 0.9987], ["Si", 0.8377, 0.167, 0.9985], ["C", 0.1703, 0.67, 0.0132], ["C", 0.3377, 0.0036, 0.0142], ["C", 0.1698, 0.1695, 0.0138], ["C", 0.334, 0.5012, 0.0146], ["C", 0.5049, 0.8371, 0.0124], ["C", 0.5022, 0.3351, 0.0151], ["C", 0.6703, 0.6688, 0.0129], ["C", 0.8391, 0.0, 0.0116], ["C", 0.6738, 0.1692, 0.0147], ["C", 0.837, 0.5025, 0.0137], ["C", 0.0038, 0.8346, 0.0131], ["C", 0.0015, 0.3354, 0.0129], ["Si", 0.167, 0.6671, 0.0549], ["Si", 0.3338, 0.0004, 0.0553], ["Si", 0.1667, 0.1669, 0.0551], ["Si", 0.333, 0.5001, 0.0554], ["Si", 0.5013, 0.834, 0.0545], ["Si", 0.5001, 0.3335, 0.0558], ["Si", 0.6678, 0.6677, 0.0546], ["Si", 0.8343, 0.9997, 0.054], ["Si", 0.6684, 0.1669, 0.0554], ["Si", 0.8343, 0.5008, 0.0549], ["Si", 0.0003, 0.8335, 0.0546], ["Si", 0.9998, 0.3336, 0.0545], ["C", 0.1667, 0.5, 0.0686], ["C", 0.3333, 0.8333, 0.0686], ["C", 0.1667, 1.0, 0.0686], ["C", 0.3333, 0.3333, 0.0686], ["C", 0.5, 0.6667, 0.0686], ["C", 0.5, 0.1667, 0.0686], ["C", 0.6667, 0.5, 0.0686], ["C", 0.8333, 0.8333, 0.0686], ["C", 0.6667, 1.0, 0.0686], ["C", 0.8333, 0.3333, 0.0686], ["C", 0.0, 0.6667, 0.0686], ["C", 0.0, 0.1667, 0.0686], ["Si", 0.1667, 0.5, 0.1099], ["Si", 0.3333, 0.8333, 0.1099], ["Si", 0.1667, 1.0, 0.1099], ["Si", 0.3333, 0.3333, 0.1099], ["Si", 0.5, 0.6667, 0.1099], ["Si", 0.5, 0.1667, 0.1099], ["Si", 0.6667, 0.5, 0.1099], ["Si", 0.8333, 0.8333, 0.1099], ["Si", 0.6667, 1.0, 0.1099], ["Si", 0.8333, 0.3333, 0.1099], ["Si", 0.0, 0.6667, 0.1099], ["Si", 0.0, 0.1667, 0.1099], ["C", 0.1667, 0.6667, 0.1236], ["C", 0.3333, 0.0, 0.1236], ["C", 0.1667, 0.1667, 0.1236], ["C", 0.3333, 0.5, 0.1236], ["C", 0.5, 0.8333, 0.1236], ["C", 0.5, 0.3333, 0.1236], ["C", 0.6667, 0.6667, 0.1236], ["C", 0.8333, 0.0, 0.1236], ["C", 0.6667, 0.1667, 0.1236], ["C", 0.8333, 0.5, 0.1236], ["C", 0.0, 0.8333, 0.1236], ["C", 0.0, 0.3333, 0.1236], ["Si", 0.1667, 0.6667, 0.1648], ["Si", 0.3333, 0.0, 0.1648], ["Si", 0.1667, 0.1667, 0.1648], ["Si", 0.3333, 0.5, 0.1648], ["Si", 0.5, 0.8333, 0.1648], ["Si", 0.5, 0.3333, 0.1648], ["Si", 0.6667, 0.6667, 0.1648], ["Si", 0.8333, 0.0, 0.1648], ["Si", 0.6667, 0.1667, 0.1648], ["Si", 0.8333, 0.5, 0.1648], ["Si", 0.0, 0.8333, 0.1648], ["Si", 0.0, 0.3333, 0.1648], ["C", 1.0, 0.5, 0.1784], ["C", 0.1667, 0.8333, 0.1784], ["C", 0.0, 0.0, 0.1784], ["C", 0.1667, 0.3333, 0.1784], ["C", 0.3333, 0.6667, 0.1784], ["C", 0.3333, 0.1667, 0.1784], ["C", 0.5, 0.5, 0.1784], ["C", 0.6667, 0.8333, 0.1784], ["C", 0.5, 1.0, 0.1784], ["C", 0.6667, 0.3333, 0.1784], ["C", 0.8333, 0.6667, 0.1784], ["C", 0.8333, 0.1667, 0.1784], ["Si", 1.0, 0.5, 0.2197], ["Si", 0.1667, 0.8333, 0.2197], ["Si", 0.0, 0.0, 0.2197], ["Si", 0.1667, 0.3333, 0.2197], ["Si", 0.3333, 0.6667, 0.2197], ["Si", 0.3333, 0.1667, 0.2197], ["Si", 0.5, 0.5, 0.2197], ["Si", 0.6667, 0.8333, 0.2197], ["Si", 0.5, 1.0, 0.2197], ["Si", 0.6667, 0.3333, 0.2197], ["Si", 0.8333, 0.6667, 0.2197], ["Si", 0.8333, 0.1667, 0.2197], ["C", 0.1667, 0.6667, 0.2335], ["C", 0.3333, 0.0, 0.2335], ["C", 0.1667, 0.1667, 0.2335], ["C", 0.3333, 0.5, 0.2335], ["C", 0.5, 0.8333, 0.2335], ["C", 0.5, 0.3333, 0.2335], ["C", 0.6667, 0.6667, 0.2335], ["C", 0.8333, 0.0, 0.2335], ["C", 0.6667, 0.1667, 0.2335], ["C", 0.8333, 0.5, 0.2335], ["C", 0.0, 0.8333, 0.2335], ["C", 0.0, 0.3333, 0.2335], ["H", 0.1667, 0.6667, 0.2568], ["H", 0.3333, 0.0, 0.2568], ["H", 0.1667, 0.1667, 0.2568], ["H", 0.3333, 0.5, 0.2568], ["H", 0.5, 0.8333, 0.2568], ["H", 0.5, 0.3333, 0.2568], ["H", 0.6667, 0.6667, 0.2568], ["H", 0.8333, 0.0, 0.2568], ["H", 0.6667, 0.1667, 0.2568], ["H", 0.8333, 0.5, 0.2568], ["H", 0.0, 0.8333, 0.2568], ["H", 0.0, 0.3333, 0.2568], ["Al", 0.345, 0.8545, 0.7742], ["La", 0.2449, 0.5445, 0.809], ["O", 0.7046, 0.5859, 0.8496], ["O", 0.1546, 0.8273, 0.6352], ["O", 0.0105, 0.4699, 0.8161], ["Al", 0.2057, 0.2754, 0.8547], ["O", 0.9148, 0.4984, 0.879], ["O", 0.1816, 0.8527, 0.9641], ["O", 0.098, 0.9397, 0.9107], ["La", 0.2944, 0.6002, 0.7253], ["O", 0.6871, 0.838, 0.9012], ["O", 0.4997, 0.5268, 0.8075], ["O", 0.6455, 0.1291, 0.7195], ["La", 0.9046, 0.0327, 0.9222], ["La", 0.3525, 0.1677, 0.8089], ["O", 0.8262, 0.6757, 0.6351], ["O", 0.7999, 0.0183, 0.6822], ["O", 0.1728, 0.269, 0.8168], ["O", 0.5211, 0.9329, 0.8786], ["O", 0.2347, 0.774, 0.8057], ["O", 0.6015, 0.2871, 0.9154], ["O", 0.3376, 0.4903, 0.6823], ["O", 0.307, 0.1529, 0.6333], ["La", 0.3236, 0.8531, 0.6715], ["O", 0.0924, 0.8273, 0.692], ["O", 0.8403, 0.1646, 0.9627], ["O", 0.0056, 0.5148, 0.9635], ["O", 0.0247, 0.4969, 0.6351], ["La", 0.879, 0.4374, 0.7733], ["Al", 0.8662, 0.6279, 0.867], ["La", 0.0344, 0.8348, 0.7426], ["La", 0.4742, 0.8572, 0.9285], ["O", 0.5171, 0.0323, 0.9653], ["Al", 0.2056, 0.0103, 0.9435], ["O", 0.3356, 0.6661, 0.6349], ["La", 0.6989, 0.9442, 0.7296], ["O", 0.4412, 0.0439, 0.7798], ["O", 0.178, 0.349, 0.6349], ["Al", 0.0907, 0.8095, 0.813], ["O", 0.859, 0.1935, 0.9001], ["Al", 0.1132, 0.9686, 0.8719], ["O", 0.8602, 0.9274, 0.7643], ["Al", 0.2066, 0.5056, 0.6556], ["O", 0.9351, 0.6903, 0.7918], ["O", 0.8764, 0.5733, 0.7301], ["Al", 0.5201, 0.5165, 0.8456], ["O", 0.6235, 0.3606, 0.7769], ["Al", 0.6085, 0.8393, 0.8668], ["O", 0.8458, 0.1918, 0.7752], ["La", 0.1313, 0.0357, 0.6753], ["La", 0.4645, 0.1779, 0.7345], ["O", 0.8319, 0.1694, 0.6321], ["O", 0.0777, 0.115, 0.8724], ["O", 0.39, 0.5285, 0.9157], ["O", 0.668, 0.8298, 0.9613], ["Al", 0.3129, 0.5702, 0.8861], ["La", 0.6689, 0.1738, 0.6701], ["La", 0.6612, 0.6268, 0.9284], ["La", 0.755, 0.7541, 0.7997], ["O", 0.8593, 0.6828, 0.9026], ["O", 0.6677, 0.2038, 0.8373], ["Al", 0.3293, 0.4931, 0.9513], ["La", 0.6505, 0.0439, 0.8022], ["O", 0.4684, 0.645, 0.8609], ["O", 0.4903, 0.8001, 0.7], ["O", 0.7652, 0.7279, 0.7022], ["O", 0.3523, 0.3013, 0.7649], ["O", 0.1324, 0.0784, 0.725], ["O", 0.3975, 0.338, 0.8567], ["La", 0.4982, 0.1389, 0.8755], ["O", 0.6505, 0.3208, 0.9673], ["O", 0.3417, 0.1677, 0.9651], ["O", 0.3677, 0.0345, 0.9227], ["O", 0.5066, 0.0021, 0.6355], ["O", 0.6247, 0.604, 0.7535], ["O", 0.3945, 0.1028, 0.6861], ["La", 0.9411, 0.6127, 0.6695], ["O", 0.6575, 0.3371, 0.6365], ["La", 0.4389, 0.3422, 0.6639], ["O", 0.3367, 0.6548, 0.9647], ["Al", 0.8346, 0.018, 0.6456], ["O", 0.4848, 0.8098, 0.7728], ["O", 0.4836, 0.4929, 0.9664], ["La", 0.9126, 0.3123, 0.8537], ["O", 0.2464, 0.8015, 0.7418], ["O", 0.7037, 0.896, 0.8339], ["O", 0.1857, 0.426, 0.8648], ["O", 0.5139, 0.5232, 0.6315], ["Al", 0.5213, 0.4494, 0.7745], ["La", 0.8294, 0.3375, 0.9315], ["O", 0.2571, 0.6825, 0.9024], ["La", 0.0598, 0.6911, 0.924], ["O", 0.158, 0.5932, 0.6843], ["Al", 0.7114, 0.5714, 0.7234], ["O", 0.9854, 0.0105, 0.633], ["O", 0.6849, 0.8621, 0.6308], ["O", 0.2742, 0.0313, 0.8525], ["O", 0.5949, 0.4069, 0.7052], ["O", 0.84, 0.6649, 0.9631], ["O", 0.1509, 0.4493, 0.7635], ["Al", 0.4992, 0.1796, 0.9462], ["O", 0.0119, 0.7964, 0.8503], ["La", 0.0736, 0.185, 0.768], ["La", 0.5924, 0.7012, 0.6688], ["O", 0.1367, 0.9748, 0.794], ["O", 0.0459, 0.0133, 0.9629], ["O", 0.1753, 0.343, 0.9643]]}, "structure_after_r2scan": {"lattice_angstrom": [[9.228, 5.328, 0.0], [-9.228, 5.328, 0.0], [0.0, 0.0, 45.833]], "sites_fractional": [["Si", 0.996, 0.4969, 0.599], ["Si", 0.1663, 0.8306, 0.6002], ["Si", 0.003, 0.0012, 0.5966], ["Si", 0.1669, 0.3376, 0.599], ["Si", 0.3351, 0.667, 0.5988], ["Si", 0.3275, 0.1635, 0.5988], ["Si", 0.4996, 0.5015, 0.5966], ["Si", 0.6662, 0.8353, 0.5952], ["Si", 0.5021, 0.0039, 0.6001], ["Si", 0.664, 0.3359, 0.5986], ["Si", 0.8311, 0.669, 0.5991], ["Si", 0.8354, 0.1707, 0.5946], ["C", 0.1661, 0.6649, 0.5856], ["C", 0.3329, 0.9988, 0.5858], ["C", 0.166, 0.1699, 0.5845], ["C", 0.333, 0.5014, 0.5841], ["C", 0.4988, 0.8358, 0.5848], ["C", 0.4967, 0.3315, 0.5846], ["C", 0.6666, 0.6686, 0.5835], ["C", 0.8349, 0.0016, 0.5829], ["C", 0.6662, 0.1693, 0.5846], ["C", 0.8314, 0.5017, 0.585], ["C", 0.0013, 0.8333, 0.585], ["C", 0.0015, 0.3358, 0.5836], ["Si", 0.1664, 0.6662, 0.5438], ["Si", 0.3332, 0.9994, 0.5439], ["Si", 0.1668, 0.1677, 0.5432], ["Si", 0.3327, 0.5001, 0.5431], ["Si", 0.4989, 0.8336, 0.5432], ["Si", 0.4991, 0.3325, 0.5433], ["Si", 0.6669, 0.6667, 0.5427], ["Si", 0.834, 0.0, 0.5422], ["Si", 0.6658, 0.1672, 0.5431], ["Si", 0.8329, 0.5003, 0.5436], ["Si", 0.0006, 0.8329, 0.5435], ["Si", 0.0009, 0.3343, 0.5428], ["C", 0.1667, 0.5, 0.5294], ["C", 0.3333, 0.8333, 0.5294], ["C", 0.1667, 1.0, 0.5294], ["C", 0.3333, 0.3333, 0.5294], ["C", 0.5, 0.6667, 0.5294], ["C", 0.5, 0.1667, 0.5294], ["C", 0.6667, 0.5, 0.5294], ["C", 0.8333, 0.8333, 0.5294], ["C", 0.6667, 1.0, 0.5294], ["C", 0.8333, 0.3333, 0.5294], ["C", 0.0, 0.6667, 0.5294], ["C", 0.0, 0.1667, 0.5294], ["Si", 0.1667, 0.5, 0.488], ["Si", 0.3333, 0.8333, 0.488], ["Si", 0.1667, 1.0, 0.488], ["Si", 0.3333, 0.3333, 0.488], ["Si", 0.5, 0.6667, 0.488], ["Si", 0.5, 0.1667, 0.488], ["Si", 0.6667, 0.5, 0.488], ["Si", 0.8333, 0.8333, 0.488], ["Si", 0.6667, 1.0, 0.488], ["Si", 0.8333, 0.3333, 0.488], ["Si", 0.0, 0.6667, 0.488], ["Si", 0.0, 0.1667, 0.488], ["C", 0.1667, 0.6667, 0.4743], ["C", 0.3333, 0.0, 0.4743], ["C", 0.1667, 0.1667, 0.4743], ["C", 0.3333, 0.5, 0.4743], ["C", 0.5, 0.8333, 0.4743], ["C", 0.5, 0.3333, 0.4743], ["C", 0.6667, 0.6667, 0.4743], ["C", 0.8333, 0.0, 0.4743], ["C", 0.6667, 0.1667, 0.4743], ["C", 0.8333, 0.5, 0.4743], ["C", 0.0, 0.8333, 0.4743], ["C", 0.0, 0.3333, 0.4743], ["Si", 0.1667, 0.6667, 0.4331], ["Si", 0.3333, 0.0, 0.4331], ["Si", 0.1667, 0.1667, 0.4331], ["Si", 0.3333, 0.5, 0.4331], ["Si", 0.5, 0.8333, 0.4331], ["Si", 0.5, 0.3333, 0.4331], ["Si", 0.6667, 0.6667, 0.4331], ["Si", 0.8333, 0.0, 0.4331], ["Si", 0.6667, 0.1667, 0.4331], ["Si", 0.8333, 0.5, 0.4331], ["Si", 0.0, 0.8333, 0.4331], ["Si", 0.0, 0.3333, 0.4331], ["C", 1.0, 0.5, 0.4195], ["C", 0.1667, 0.8333, 0.4195], ["C", 0.0, 0.0, 0.4195], ["C", 0.1667, 0.3333, 0.4195], ["C", 0.3333, 0.6667, 0.4195], ["C", 0.3333, 0.1667, 0.4195], ["C", 0.5, 0.5, 0.4195], ["C", 0.6667, 0.8333, 0.4195], ["C", 0.5, 1.0, 0.4195], ["C", 0.6667, 0.3333, 0.4195], ["C", 0.8333, 0.6667, 0.4195], ["C", 0.8333, 0.1667, 0.4195], ["Si", 1.0, 0.5, 0.3782], ["Si", 0.1667, 0.8333, 0.3782], ["Si", 0.0, 0.0, 0.3782], ["Si", 0.1667, 0.3333, 0.3782], ["Si", 0.3333, 0.6667, 0.3782], ["Si", 0.3333, 0.1667, 0.3782], ["Si", 0.5, 0.5, 0.3782], ["Si", 0.6667, 0.8333, 0.3782], ["Si", 0.5, 1.0, 0.3782], ["Si", 0.6667, 0.3333, 0.3782], ["Si", 0.8333, 0.6667, 0.3782], ["Si", 0.8333, 0.1667, 0.3782], ["C", 0.1667, 0.6667, 0.3644], ["C", 0.3333, 0.0, 0.3644], ["C", 0.1667, 0.1667, 0.3644], ["C", 0.3333, 0.5, 0.3644], ["C", 0.5, 0.8333, 0.3644], ["C", 0.5, 0.3333, 0.3644], ["C", 0.6667, 0.6667, 0.3644], ["C", 0.8333, 0.0, 0.3644], ["C", 0.6667, 0.1667, 0.3644], ["C", 0.8333, 0.5, 0.3644], ["C", 0.0, 0.8333, 0.3644], ["C", 0.0, 0.3333, 0.3644], ["H", 0.1667, 0.6667, 0.3411], ["H", 0.3333, 0.0, 0.3411], ["H", 0.1667, 0.1667, 0.3411], ["H", 0.3333, 0.5, 0.3411], ["H", 0.5, 0.8333, 0.3411], ["H", 0.5, 0.3333, 0.3411], ["H", 0.6667, 0.6667, 0.3411], ["H", 0.8333, 0.0, 0.3411], ["H", 0.6667, 0.1667, 0.3411], ["H", 0.8333, 0.5, 0.3411], ["H", 0.0, 0.8333, 0.3411], ["H", 0.0, 0.3333, 0.3411], ["Si", 0.9987, 0.498, 0.9988], ["Si", 0.1685, 0.8336, 0.0014], ["Si", 0.0082, 0.0, 0.9994], ["Si", 0.1647, 0.3305, 0.0004], ["Si", 0.333, 0.6636, 0.0007], ["Si", 0.3342, 0.167, 0.0013], ["Si", 0.5005, 0.4988, 0.0023], ["Si", 0.6685, 0.8323, 0.9977], ["Si", 0.504, 0.0033, 0.0005], ["Si", 0.6654, 0.3307, 0.0007], ["Si", 0.8335, 0.666, 0.9985], ["Si", 0.8358, 0.1649, 0.9983], ["C", 0.1668, 0.6651, 0.0131], ["C", 0.3357, 0.0007, 0.0143], ["C", 0.1685, 0.1669, 0.0141], ["C", 0.3325, 0.4983, 0.0147], ["C", 0.5013, 0.8332, 0.0123], ["C", 0.5002, 0.3321, 0.0145], ["C", 0.6679, 0.6673, 0.0133], ["C", 0.837, 0.9981, 0.0118], ["C", 0.6705, 0.1665, 0.0139], ["C", 0.833, 0.4991, 0.0129], ["C", 0.0006, 0.8316, 0.0137], ["C", 0.9995, 0.3324, 0.0131], ["Si", 0.1663, 0.666, 0.0548], ["Si", 0.3338, 0.0002, 0.0552], ["Si", 0.1668, 0.1666, 0.0551], ["Si", 0.3327, 0.4996, 0.0554], ["Si", 0.5005, 0.8334, 0.0544], ["Si", 0.4999, 0.3328, 0.0554], ["Si", 0.6674, 0.6674, 0.0546], ["Si", 0.834, 0.9994, 0.054], ["Si", 0.6679, 0.1668, 0.0549], ["Si", 0.8332, 0.4998, 0.0544], ["Si", 0.9994, 0.8327, 0.0548], ["Si", 0.9994, 0.333, 0.0545], ["C", 0.1667, 0.5, 0.0686], ["C", 0.3333, 0.8333, 0.0686], ["C", 0.1667, 1.0, 0.0686], ["C", 0.3333, 0.3333, 0.0686], ["C", 0.5, 0.6667, 0.0686], ["C", 0.5, 0.1667, 0.0686], ["C", 0.6667, 0.5, 0.0686], ["C", 0.8333, 0.8333, 0.0686], ["C", 0.6667, 1.0, 0.0686], ["C", 0.8333, 0.3333, 0.0686], ["C", 0.0, 0.6667, 0.0686], ["C", 0.0, 0.1667, 0.0686], ["Si", 0.1667, 0.5, 0.1099], ["Si", 0.3333, 0.8333, 0.1099], ["Si", 0.1667, 1.0, 0.1099], ["Si", 0.3333, 0.3333, 0.1099], ["Si", 0.5, 0.6667, 0.1099], ["Si", 0.5, 0.1667, 0.1099], ["Si", 0.6667, 0.5, 0.1099], ["Si", 0.8333, 0.8333, 0.1099], ["Si", 0.6667, 1.0, 0.1099], ["Si", 0.8333, 0.3333, 0.1099], ["Si", 0.0, 0.6667, 0.1099], ["Si", 0.0, 0.1667, 0.1099], ["C", 0.1667, 0.6667, 0.1236], ["C", 0.3333, 0.0, 0.1236], ["C", 0.1667, 0.1667, 0.1236], ["C", 0.3333, 0.5, 0.1236], ["C", 0.5, 0.8333, 0.1236], ["C", 0.5, 0.3333, 0.1236], ["C", 0.6667, 0.6667, 0.1236], ["C", 0.8333, 0.0, 0.1236], ["C", 0.6667, 0.1667, 0.1236], ["C", 0.8333, 0.5, 0.1236], ["C", 0.0, 0.8333, 0.1236], ["C", 0.0, 0.3333, 0.1236], ["Si", 0.1667, 0.6667, 0.1648], ["Si", 0.3333, 0.0, 0.1648], ["Si", 0.1667, 0.1667, 0.1648], ["Si", 0.3333, 0.5, 0.1648], ["Si", 0.5, 0.8333, 0.1648], ["Si", 0.5, 0.3333, 0.1648], ["Si", 0.6667, 0.6667, 0.1648], ["Si", 0.8333, 0.0, 0.1648], ["Si", 0.6667, 0.1667, 0.1648], ["Si", 0.8333, 0.5, 0.1648], ["Si", 0.0, 0.8333, 0.1648], ["Si", 0.0, 0.3333, 0.1648], ["C", 1.0, 0.5, 0.1784], ["C", 0.1667, 0.8333, 0.1784], ["C", 0.0, 0.0, 0.1784], ["C", 0.1667, 0.3333, 0.1784], ["C", 0.3333, 0.6667, 0.1784], ["C", 0.3333, 0.1667, 0.1784], ["C", 0.5, 0.5, 0.1784], ["C", 0.6667, 0.8333, 0.1784], ["C", 0.5, 1.0, 0.1784], ["C", 0.6667, 0.3333, 0.1784], ["C", 0.8333, 0.6667, 0.1784], ["C", 0.8333, 0.1667, 0.1784], ["Si", 1.0, 0.5, 0.2197], ["Si", 0.1667, 0.8333, 0.2197], ["Si", 0.0, 0.0, 0.2197], ["Si", 0.1667, 0.3333, 0.2197], ["Si", 0.3333, 0.6667, 0.2197], ["Si", 0.3333, 0.1667, 0.2197], ["Si", 0.5, 0.5, 0.2197], ["Si", 0.6667, 0.8333, 0.2197], ["Si", 0.5, 1.0, 0.2197], ["Si", 0.6667, 0.3333, 0.2197], ["Si", 0.8333, 0.6667, 0.2197], ["Si", 0.8333, 0.1667, 0.2197], ["C", 0.1667, 0.6667, 0.2335], ["C", 0.3333, 0.0, 0.2335], ["C", 0.1667, 0.1667, 0.2335], ["C", 0.3333, 0.5, 0.2335], ["C", 0.5, 0.8333, 0.2335], ["C", 0.5, 0.3333, 0.2335], ["C", 0.6667, 0.6667, 0.2335], ["C", 0.8333, 0.0, 0.2335], ["C", 0.6667, 0.1667, 0.2335], ["C", 0.8333, 0.5, 0.2335], ["C", 0.0, 0.8333, 0.2335], ["C", 0.0, 0.3333, 0.2335], ["H", 0.1667, 0.6667, 0.2568], ["H", 0.3333, 0.0, 0.2568], ["H", 0.1667, 0.1667, 0.2568], ["H", 0.3333, 0.5, 0.2568], ["H", 0.5, 0.8333, 0.2568], ["H", 0.5, 0.3333, 0.2568], ["H", 0.6667, 0.6667, 0.2568], ["H", 0.8333, 0.0, 0.2568], ["H", 0.6667, 0.1667, 0.2568], ["H", 0.8333, 0.5, 0.2568], ["H", 0.0, 0.8333, 0.2568], ["H", 0.0, 0.3333, 0.2568], ["Al", 0.3015, 0.7918, 0.7782], ["La", 0.235, 0.5014, 0.8101], ["O", 0.6809, 0.5479, 0.8559], ["O", 0.1634, 0.8193, 0.6361], ["O", 0.9858, 0.3416, 0.8087], ["Al", 0.1927, 0.2285, 0.8565], ["O", 0.8766, 0.4173, 0.8662], ["O", 0.1752, 0.8454, 0.9655], ["O", 0.0673, 0.9031, 0.9131], ["La", 0.3126, 0.5847, 0.7278], ["O", 0.6735, 0.789, 0.9016], ["O", 0.4781, 0.473, 0.8083], ["O", 0.5835, 0.0559, 0.7018], ["La", 0.8753, 0.9966, 0.9269], ["La", 0.3235, 0.111, 0.8086], ["O", 0.8243, 0.6731, 0.6346], ["O", 0.8419, 0.0234, 0.6805], ["O", 0.1628, 0.2113, 0.8185], ["O", 0.5065, 0.8897, 0.8796], ["O", 0.1873, 0.709, 0.8091], ["O", 0.5858, 0.2544, 0.9134], ["O", 0.3543, 0.4739, 0.6828], ["O", 0.3094, 0.1533, 0.6343], ["La", 0.348, 0.863, 0.6737], ["O", 0.103, 0.8358, 0.6947], ["O", 0.8386, 0.1617, 0.9627], ["O", 0.996, 0.5004, 0.963], ["O", 0.9844, 0.4823, 0.6345], ["La", 0.8412, 0.3936, 0.7796], ["Al", 0.8449, 0.5628, 0.8676], ["La", 0.0239, 0.7977, 0.7444], ["La", 0.4766, 0.836, 0.929], ["O", 0.5099, 0.0193, 0.9644], ["Al", 0.1907, 0.9951, 0.944], ["O", 0.3458, 0.6659, 0.6353], ["La", 0.731, 0.9547, 0.7258], ["O", 0.4122, 0.9817, 0.7797], ["O", 0.1707, 0.3538, 0.6348], ["Al", 0.0548, 0.7564, 0.8176], ["O", 0.8118, 0.1382, 0.9013], ["Al", 0.0865, 0.9277, 0.8743], ["O", 0.7827, 0.8971, 0.7741], ["Al", 0.2414, 0.5075, 0.6578], ["O", 0.8911, 0.6282, 0.8006], ["O", 0.8658, 0.5487, 0.7393], ["Al", 0.4998, 0.4689, 0.8472], ["O", 0.5906, 0.3126, 0.7776], ["Al", 0.592, 0.7935, 0.8678], ["O", 0.7674, 0.1486, 0.7598], ["La", 0.1042, 0.0394, 0.6817], ["La", 0.4893, 0.1479, 0.7358], ["O", 0.8402, 0.1615, 0.6307], ["O", 0.0499, 0.0735, 0.8731], ["O", 0.3831, 0.4956, 0.9157], ["O", 0.6658, 0.8323, 0.9615], ["Al", 0.2973, 0.5279, 0.8864], ["La", 0.7225, 0.2138, 0.6671], ["La", 0.6544, 0.5792, 0.9268], ["La", 0.7217, 0.7046, 0.8018], ["O", 0.8493, 0.5715, 0.9065], ["O", 0.6453, 0.1384, 0.8335], ["Al", 0.3275, 0.4822, 0.9514], ["La", 0.626, 0.9803, 0.7982], ["O", 0.4476, 0.6017, 0.86], ["O", 0.5092, 0.7742, 0.7024], ["O", 0.7686, 0.6726, 0.6995], ["O", 0.3196, 0.2343, 0.7648], ["O", 0.0066, 0.0155, 0.7295], ["O", 0.383, 0.2906, 0.8585], ["La", 0.485, 0.0984, 0.8742], ["O", 0.6427, 0.3135, 0.9652], ["O", 0.3351, 0.1565, 0.9644], ["O", 0.3462, 0.011, 0.922], ["O", 0.5138, 0.0124, 0.6363], ["O", 0.5802, 0.5359, 0.7487], ["O", 0.3389, 0.122, 0.6973], ["La", 0.9595, 0.6297, 0.6682], ["O", 0.6537, 0.333, 0.6347], ["La", 0.4547, 0.3233, 0.6657], ["O", 0.3308, 0.6448, 0.9642], ["Al", 0.8396, 0.0085, 0.6434], ["O", 0.42, 0.7214, 0.7804], ["O", 0.4855, 0.4926, 0.9666], ["La", 0.8866, 0.222, 0.853], ["O", 0.2148, 0.7442, 0.7445], ["O", 0.6882, 0.8561, 0.8354], ["O", 0.1701, 0.3786, 0.8658], ["O", 0.5047, 0.5081, 0.6319], ["Al", 0.4827, 0.395, 0.7736], ["La", 0.8201, 0.3228, 0.9276], ["O", 0.2457, 0.6428, 0.9027], ["La", 0.0789, 0.6814, 0.9266], ["O", 0.18, 0.5917, 0.6836], ["Al", 0.7041, 0.5244, 0.7236], ["O", 0.9924, 0.003, 0.6328], ["O", 0.6824, 0.8559, 0.6313], ["O", 0.2471, 0.9877, 0.8545], ["O", 0.6393, 0.3613, 0.7028], ["O", 0.8308, 0.6677, 0.9631], ["O", 0.1776, 0.4126, 0.7626], ["Al", 0.4868, 0.1583, 0.9451], ["O", 0.9885, 0.7474, 0.8556], ["La", 0.052, 0.1648, 0.7713], ["La", 0.6052, 0.6845, 0.6681], ["O", 0.1016, 0.9102, 0.7946], ["O", 0.0419, 0.0082, 0.9638], ["O", 0.1736, 0.3359, 0.9647]]}, "definitions": "The barrier for holes is the channel's valence edge less the insulator's, and that for electrons is the insulator's conduction edge less the channel's. By our own rule, the glass's valence edge passes over one filled level for every 20 anions, which in oxides usually puts it 0.2 to 0.7 eV under the highest, and with nitrogen can put it further. Its conduction edge passes over up to as many empty levels that are spread over fewer than ten atoms.", "run_times": ["r²SCAN and HSE06 on the channel's crystal (8 atoms): 8 s on 16 vCPUs (Intel Xeon).", "melt, quench and vibrations of the glass with PET-MAD, 6 runs (100 atoms): 806 to 864 s each on 4 vCPUs (Intel Xeon).", "r²SCAN relaxation of the glass in the DFT code, 6 runs (100 atoms): 93 to 363 s each on 16 vCPUs (AMD EPYC, Intel Xeon).", "levels of the glass in the DFT code, once with HSE06 and twice with dielectric-dependent PBE0, 6 runs (100 atoms): 216 to 385 s each on 16 vCPUs (AMD EPYC).", "melt and quench of the insulator on the channel with PET-MAD, 10 runs (275 atoms): 606 to 1,588 s each on 16 vCPUs (AMD EPYC, Intel Xeon).", "r²SCAN relaxation of the stack in the DFT code, 10 runs (371 atoms): 227 to 747 s each on 16 vCPUs (AMD EPYC, Intel Xeon)."]}